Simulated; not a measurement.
{"formula": "CoPtZn2", "space_group": "Fm-3m", "property": "Bader charges", "method": {"name": "r²SCAN, with Bader's analysis of the density", "program": "our DFT code", "known_error": "In our tests on over 100 crystals, our DFT code's and VASP's mean charges of an element differed by 0.01 e in the median, and by about 0.3 e at most, in perchlorates, where our DFT code's match a calculation with all the electrons."}, "notes": ["A Bader charge is not an oxidation state: in a salt it's usually smaller, and in an alloy it also counts how the atoms share the space.", "Our own script averages the atoms' charges, and gives any maximum of the density on a bond between two like atoms of a non-metal or metalloid to those atoms.", "Electrons between the atoms, as in an electride, count as an atom's unless the density has a maximum there.", "The values leave out spin–orbit coupling.", "The remaining notes are on the crystal's structure and ground state.", "r²SCAN puts the magnetic metals Cr, Fe and Co too low in energy beside many of their compounds, so one that has been made can seem unstable, most of all where that element is among its competing phases.", "r²SCAN can give a metal moments that are too large, or that the real one lacks, and can choose the wrong order."], "structure": {"cell": {"a": 5.967}, "sites": [["Co", "4a", 0, 0, 0], ["Pt", "4b", 0.5, 0.5, 0.5], ["Zn", "8c", 0.25, 0.25, 0.25]], "relaxed_in": "r²SCAN", "starting_structure": "a calculated one from the Open Quantum Materials Database"}, "values": {"mean_charges_e": {"Co": 0.21, "Pt": -1.1, "Zn": 0.44}, "mean_basin_volumes_Å3": {"Co": 11.9, "Pt": 19.6, "Zn": 10.8}}, "ground_state": {"method": "r²SCAN", "program": "our DFT code", "energy_above_hull_meV_per_atom": 61, "magnetic_order": "antiferromagnetic"}, "run_times": {"this_property": ["Our DFT code, r²SCAN single point with Bader charges (8 atoms, 864 k-points, spin-polarised): 47 s on 4 vCPUs (AMD EPYC)."]}}